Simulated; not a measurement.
{"formula": "NaSr2UF8", "space_group": "I4/mmm", "property": "band gap", "method": {"name": "HSE06, without phonons or spin–orbit coupling", "program": "dft", "known_error": "We have no test on such magnets, and in our tests on four magnetic dioxides of actinides HSE06 missed the measured gap by 0.3 eV on average."}, "notes": ["The least direct gap is taken within one spin.", "Spin–orbit coupling, which is left out, splits a partly filled f shell, and may change this gap markedly.", "Coordinates of k are in the reciprocal axes of the conventional cell.", "The remaining notes are on the crystal's structure and ground state.", "The ground state's moments on uranium are the spins alone, without the orbital moments that spin–orbit coupling brings. The real moments on uranium, and their order, may be quite different, or they may vanish.", "r²SCAN+U can choose the wrong magnetic order, or give one to a crystal that really has none."], "caution": "The crystal's structure or ground state is in some doubt; see the notes after the results.", "structure": {"cell": {"a": 5.731, "c": 11.461}, "sites": [["Na", "2a", 0, 0, 0], ["Sr", "4d", 0, 0.5, 0.25], ["U", "2b", 0, 0, 0.5], ["F", "16m", 0.244, 0.244, 0.3767]], "relaxed_in": "r²SCAN+U (U = 1 eV on uranium)", "starting_structure": "a calculated one, made by putting other elements into a structure from the Materials Project or the Crystallography Open Database and relaxing it with the learned potential PET-OMat"}, "values": {"band_gap_eV": 2.39, "gap_type": "indirect, but nearly direct", "valence_top_at": "zone-boundary point k = (0.5, 0.5, 0)", "conduction_bottom_at": "Γ", "least_direct_gap_eV": 2.4, "least_direct_gap_at": "Γ", "band_gap_with_spin_orbit_eV": null, "sizes_of_the_largest_moments_within_atomic_spheres_μB": {"U": 2.57}}, "ground_state": {"method": "r²SCAN+U", "program": "dft", "energy_above_hull_meV_per_atom": 17, "band_gap_eV": 1.59, "band_gap_with_spin_orbit_eV": 1.31, "magnetic_order": "ferromagnetic", "kind_of_order_is_decided_in_this_method": false}, "notes_on_the_results": {"notes": ["Both edges belong to the majority spin.", "HSE06 with spin–orbit coupling isn't set up here for magnets. The change that the coupling makes in r²SCAN+U would leave a gap of 2.11 eV, but what it does to this partly filled shell there needn't hold in HSE06.", "The remaining notes are on the crystal's structure and ground state.", "The magnetic order is undecided, since the lowest states are too close to rank with confidence.", "The gap depends on the order: in r²SCAN+U and on the same k-points, another state, with opposed spins and no net moment, has a gap that is 0.06 eV wider."]}, "run_times": {"this_property": ["HSE06 single point with band energies, 2 runs (12 atoms, 75 k-points, bands at 4 k-points, spin-polarised): 1.7 to 2.1 min each on 16 vCPUs (AMD EPYC).", "PBEsol+U single point, 2 runs (12 atoms, 16 k-points, spin-polarised): 4 to 6 s each on 4 vCPUs.", "PBEsol+U search for the lowest filling of the orbitals (12 atoms, 16 k-points, spin-polarised, light settings): 16 s on 4 vCPUs (Intel Xeon).", "Together these used 62 vCPU-minutes."]}}